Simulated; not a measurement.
{"formula": "C8H6N6NiZn", "space_group": "C2/c", "property": "relaxed structure and formation energy", "method": {"name": "r²SCAN+rVV10", "program": "dft", "known_error": "On molecular and organic crystals with hydrogen in our tests, none with a Hubbard U, it put 14 formation energies 0.1 eV per atom below their measured enthalpies, and made volumes 5% too small, on average. Its competing phases and elements may have used one too. Put on one zero, their energies agreed within 0.13 meV per atom in nine of ten, but about one magnetic run in fifty ended in another state."}, "notes": ["The hull is built from a list of measured and predicted phases of these elements, in the same method. Most of those were relaxed by a learned potential and then loosely by DFT, which in a few left the potential's cell as it was.", "In our tests the cohesive energies of 22 transition metals missed by 0.4 eV per atom on average, and a compound carries its elements' errors in proportion.", "The formation energy leaves out zero-point energy, which matters with so much hydrogen.", "An organic compound can lie far above the hull and still keep, since its bonds change only over high barriers.", "The groups are judged by their atoms' distances, and leave out bonds to metals.", "A label such as C1 counts that element's sites, in the structure's order.", "Our list of phases has no other structure of this formula, so none was compared.", "The gap in r²SCAN+rVV10 is typically 20 to 30% too narrow, by our tests."], "caution": "Some of these results are doubtful; see the notes after them.", "structure": {"cell": {"a": 12.521, "b": 7.524, "c": 12.266, "beta": 100.28}, "sites": [["Zn", "4e", 0, 0.143, 0.25], ["Ni", "4c", 0.25, 0.25, 0], ["C", "8f", 0.1248, 0.2916, 0.6108], ["C", "8f", 0.1319, 0.3609, 0.5026], ["C", "8f", 0.1544, 0.111, 0.9078], ["C", "8f", 0.159, 0.2453, 0.1006], ["N", "8f", 0.0946, 0.019, 0.8508], ["N", "8f", 0.0992, 0.2417, 0.1626], ["N", "8f", 0.138, 0.419, 0.4166], ["H", "8f", 0.0533, 0.3463, 0.6384], ["H", "8f", 0.1975, 0.3284, 0.6696], ["H", "8f", 0.1191, 0.147, 0.6073]], "relaxed_in": "r²SCAN+rVV10", "before_relaxation": {"source": "a measured one from the Crystallography Open Database", "space_group": "C2/c", "cell": {"a": 12.643, "b": 7.942, "c": 12.414, "beta": 99.78}, "sites": [["Zn", "4e", 0, 0.1231, 0.25], ["Ni", "4c", 0.25, 0.25, 0], ["C", "8f", 0.1254, 0.3084, 0.6151], ["C", "8f", 0.1301, 0.3668, 0.5047], ["C", "8f", 0.1554, 0.115, 0.906], ["C", "8f", 0.1579, 0.2344, 0.1021], ["N", "8f", 0.0969, 0.0296, 0.85], ["N", "8f", 0.0989, 0.2221, 0.1618], ["N", "8f", 0.1341, 0.4162, 0.4198], ["H", "8f", 0.0532, 0.2763, 0.6199], ["H", "8f", 0.148, 0.3973, 0.6663], ["H", "8f", 0.1721, 0.2132, 0.632]]}}, "values": {"formation_energy_eV_per_atom": 0.083, "energy_above_hull_meV_per_atom": 272, "cohesive_energy_eV_per_atom": 4.96, "band_gap_eV": 3.36, "gap_is_direct": false, "least_direct_gap_eV": 3.38, "density_g_per_cm3": 1.81, "volume_Å3_per_atom": 12.92, "magnetic_order": "none", "covalent_groups_of_non_metals_per_formula_unit": {"C2H3N": 2, "CN": 4}, "dimensions_of_bonding": 3, "is_polar": false, "nearest_neighbours_Å": {"C–H": 1.09, "C–N": 1.16, "Ni–C": 1.82, "Zn–N": 1.93}, "neighbours": {"Zn": "4 N (2 at 1.93 and 2 at 1.97 Å) [ZnN₄, with angles of 102, 104, 105 and 135°]", "Ni": "4 C at 1.82 Å [NiC₄ square]", "C1": "3 H at 1.09 Å and 1 C at 1.44 Å", "C2": "1 N at 1.16 Å and 1 C at 1.44 Å (N–C–C 179°)", "C3 and C4": "1 N at 1.16 Å and 1 Ni at 1.82 Å (N–C–Ni 178°)", "N1 and N2": "1 C at 1.16 Å and 1 Zn at 1.93 to 1.97 Å (C–N–Zn 158 to 177°)", "N3": "1 C at 1.16 Å", "H1, H2 and H3": "1 C at 1.09 Å"}, "lowest_mixture_of_other_formulas": [{"formula": "C3H6N6", "space_group": "P2_1/c", "share_of_atoms": 0.436, "formation_energy_eV_per_atom": -0.23}, {"formula": "C", "share_of_atoms": 0.254}, {"formula": "ZnCN3H3", "space_group": "Cm", "share_of_atoms": 0.182, "formation_energy_eV_per_atom": -0.291, "structure_is_from": "our own calculations"}, {"formula": "Ni3ZnN", "space_group": "Pm-3m", "share_of_atoms": 0.076, "formation_energy_eV_per_atom": -0.194, "structure_is_from": "the Materials Project"}, {"formula": "Zn(NH2)2", "space_group": "I4_1/acd", "share_of_atoms": 0.053, "formation_energy_eV_per_atom": -0.384, "structure_is_from": "the Materials Project"}], "energy_above_that_mixture_meV_per_atom": 272}, "measured": ["Measured at 291 K: a = 12.643 Å, b = 7.942 Å, c = 12.414 Å and β = 99.78° (Chen et al., CrystEngComm, 2011; COD 7206571). The relaxed volume is 7.4% smaller. In the measured cell, the relaxed fractional coordinates put every atom but H within 0.16 Å of its measured place, and every H within 0.87 Å. A measured place of H is often rough, above all where it was found with X-rays, which hardly see H and put it too near the atom that it is bonded to. One C atom's nearest N in the measured crystal lies at 1.13 Å, and in the relaxed one those two lie 1.16 Å apart. Either the calculation or the measurement may be at fault, since published coordinates are often much less sure than the cell.", "Measured: volume 13.96 Å³/atom (291 K, diffraction)."], "notes_on_the_results": {"notes": ["DFT reaches this structure both by itself and after a learned potential has taken the relaxation's first steps. No distortion of lower symmetry was looked for, except any that an order of spins or orbitals brings, so the crystal may be unstable against one.", "Its volume ends 7% smaller than in the measured structure from which it began.", "The formation energy is relative to hcp Zn, ferromagnetic fcc Ni, graphite, N₂ molecules and H₂ molecules.", "No moments survive from a start with parallel spins.", "The band gap is indirect, from the zone-boundary point k = (1, 0, 0) to a point near k = (0.22, 0, 0.41). The least direct gap lies at a point near k = (0.24, 0, 0.39). Here k is in the reciprocal axes of the conventional cell."]}, "run_times": {"relaxation_and_ground_state": ["The learned potential PET-OMat, first guess at the structure, which DFT may not use (44 atoms): 22 s on 4 vCPUs (AMD EPYC).", "r²SCAN+rVV10 single point, 2 runs (44 atoms, 18 k-points, spin-polarised): 11 to 14 s each on 16 vCPUs (AMD EPYC).", "r²SCAN+rVV10 relaxation, 4 runs (44 atoms): from 9 s (18 k-points, 2 steps) to 37 s (18 k-points, 14 steps) on 16 vCPUs (AMD EPYC), summing to 99 s.", "r²SCAN+rVV10 single point with band energies, 2 runs (44 atoms, 18 k-points): 16 s (bands at 17 k-points) and 25 s (bands at 56 k-points) on 16 vCPUs (AMD EPYC).", "Together these used 45 vCPU-minutes."]}}